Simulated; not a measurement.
{"formula": "Ba2CuHgO4", "space_group": "P4/mmm", "property": "barrier to an ion's migration", "of": {"ion": "Ba", "charge": 2, "mechanism": "vacancy", "path": "the easiest"}, "method": {"name": "r²SCAN in a supercell, on paths from nudged elastic bands in the learned potential PET-OMat", "program": "The DFT code, with UPET 0.3.1 and ASE 3.30 for the paths", "known_error": "For doubly charged ions in magnets we have compared only two barriers with measurements, and r²SCAN+U was within the measured range for Co in CoO, and 0.4 eV above it for Ni in NiO, where half of that came from a saddle that ended in a higher electronic state."}, "notes": ["The values leave out spin–orbit coupling.", "The remaining notes are on the crystal's structure and ground state.", "r²SCAN can choose the wrong magnetic order, or give one to a crystal that really has none."], "caution": "Some of these results are doubtful; see the notes after them.", "structure": {"cell": {"a": 3.888, "c": 9.632}, "sites": [["Ba", "2g", 0, 0, 0.196], ["Cu", "1c", 0.5, 0.5, 0], ["Hg", "1d", 0.5, 0.5, 0.5], ["O", "2f", 0, 0.5, 0], ["O", "2h", 0.5, 0.5, 0.2948]], "relaxed_in": "r²SCAN", "starting_structure": "a calculated one from the Materials Project"}, "values": {"barrier_eV": null}, "ground_state": {"method": "r²SCAN", "program": "dft", "energy_above_hull_meV_per_atom": 0, "magnetic_order": "antiferromagnetic"}, "notes_on_the_results": {"notes": ["No barrier is given, since with the charge of Ba as a simple ion, the vacancy's supercell has no gap left, so either that isn't its charge or the supercell is too small.", "The search ran in the learned potential PET-OMat, in a supercell of 128 atoms that repeats every 11.0 Å, with the crystal's lattice held. The vacancy is made by removing Ba²⁺, against a uniform background charge.", "Energies are counted from the vacancy's lowest form, and the potential's values, with the same correction for the cell's size, are in brackets. Those values and all of the potential's other figures below come from structures that the potential relaxed and DFT didn't. The hop calculated in r²SCAN is one of 3.89 Å along a, with its saddle at 1.31 eV (1.32).", "The potential's own energies, on structures that it relaxed and DFT didn't, give 1.32 eV. Taken as they stand, DFT's give a path in the ab plane at 1.31 eV, which includes −0.04 eV for the cell's size, from structures that the potential relaxed and DFT didn't. That figure fails a check, so it may be far off, and doesn't count as a value.", "In the supercell the potential has 1.35 eV for the saddle that limits its own easiest path, and on the same structures, with no atom moved, a second potential, MACE-MPA-0, has 1.41 eV.", "The remaining notes are on the crystal's structure and ground state.", "Without a U, the gap in r²SCAN of a compound with moments on an open d shell can be several times too narrow."]}, "run_times": {"this_property": ["The learned potential PET-OMat, relaxations and nudged elastic bands for a vacancy's hops, then single points of the smaller cell in MACE-MPA-0 (127 atoms, at least 3 paths, minima and saddles relaxed again with 255 atoms): 5.1 min on 16 vCPUs (AMD EPYC).", "The learned potential PET-OMat, finite-difference Hessian to precondition DFT's steps, 2 runs (127 atoms): 2.5 min each on 4 vCPUs (AMD EPYC).", "r²SCAN single point, 5 runs (127 atoms, 4 k-points, spin-polarised, charged cell): 46 s to 1.7 min each on 16 vCPUs (AMD EPYC), summing to 6.2 min.", "Together these used 3.3 vCPU-hours."]}}